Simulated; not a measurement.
{"what": "Modifying a surface, as before an etch: N replaced by 3 F, on bare VN(100)", "coverage": "2 exchanges in the cell, which is 3.0 per nm², or 1/4 for each (1×1) cell of the unreconstructed face", "series": "The coverage changes, through 1, 2, 4 and 6 in the cell.", "method": "Plane-wave PAW DFT in our DFT code, with a smooth cutoff centred on 570 eV, a shifted 4×4 mesh, a dipole correction, and Gaussian smearing of 0.2 eV, extrapolated to zero. Slabs and gases were relaxed in r²SCAN+rVV10. RPBE and rev-vdW-DF2 are single points on the r²SCAN+rVV10 structures and lattice, and of those only rev-vdW-DF2 has dispersion. The cell keeps the untreated lattice, so a modified layer can be strained. Energies have no zero-point, thermal or spin–orbit terms, and none is a barrier. Each slab's energy had a search for lower electronic states, spin-polarised ones included. Each gas is the lowest of a few shapes, in each functional's own lowest spin, which needn't be the measured ground state.", "starting_surface": "V₃₂N₃₂, over 67.0 Å². The slab was cut from the bulk crystal, with 4 atomic layers. The lowest 2 are held at the bulk's places.", "search": "Basin hopping with short anneals, on the learned potentials PET-MAD-XS and PET-MAD-S (1.6), which have no spin, tried 5,369 structures, with the added atoms on the surface, in its bonds and beneath it. From the lowest, 200 more were tried on another learned potential. The lowest structures on like materials and with other added elements were also tried here, first on a learned potential. The surface's own atoms could move, but none was added or lost beyond the exchange, which fixes only the net composition. A structure didn't count if a molecule had come off, if two like added atoms had bonded, if one lay among the held atoms, or if it stood over 6 Å above the starting top. DFT calculated 20 of them and relaxed 6, with PET-MAD-S choosing the optimiser's steps. The lowest in this cell needn't be the real surface's form, nor one that it can reach.", "known_errors": "This surface's values haven't been checked against measurements. On elemental metals, r²SCAN+rVV10 overbound 14 measured adatoms by a mean 12% of their bonds (0.41 eV), and RPBE erred by 5%. Against nine measured enthalpies of reactions among main-group gases, the bare electronic energies were off by a mean 2% (0.16 eV) in r²SCAN+rVV10, 8% in RPBE, 5% in rev-vdW-DF2 and 2% in HSE06. Against four of tungsten's fluorides, which also lack spin–orbit coupling, r²SCAN+rVV10 overbound by a mean 7% (0.9 eV). Removal energies haven't been checked against measurements, and aren't etch rates. They can jump by several eV between coverages, with how well the hole heals. Of about 1,600 whose remaining atoms another calculation also reached, a fifth were over 10% lower with the rest in its lowest known form. RPBE's removal energies can be far below the others'. In one test each on Si, TiN and HfO₂, relaxing the slabs in RPBE at its own volume raised them by 1, 5 and 19% (up to 0.65 eV), which closed under a fifth of that difference. A second search, twice as hard and from another seed, ended over 0.05 eV a cell above or below the first in 3 of 78 plain overlayers, and in 33 of 76 rebuilt layers. Those 33 differed by a median 3% of the mean reaction energy (0.04 eV), and four by over 10%. On the same structures and one k-point, VASP differed from our DFT code by a mean 0.7% in both 173 reaction energies (0.01 eV) and 100 removal energies (0.03 eV). Lower structures can still have been missed. A rebuilt layer's shift of levels depends on the structure that its search ended in, which all the methods share. In 76 such layers a second search moved it by a mean 22% (0.24 eV) in r²SCAN+rVV10, and by up to 2 eV, with a change of sign. It moved 78 plain overlayers' shifts by a mean 4%, and seven of those by 0.05 to 0.5 eV. ", "doubts": ["Some of these results are doubtful; see the notes after them."], "lowest_structure_in_r²SCAN+rVV10": "Back bonds broken in the cell, besides those of the atoms that were exchanged: 3. Added atoms that lie beneath a neighbour: 0. Atoms other than H, N, O, S and halogens that lie over 1.2 Å from the starting places that they best match: 1 V (up to 5.0 Å; 1 lifted by over 1.5 Å, and at most 2.2). New bonds among the surface's own atoms: 1 V–N.", "reaction_energies_eV (negative is downhill)": [{"reaction": "N(surface) + 3 HF(g) → 3 F(surface) + NH₃(g)", "mean_from_the_starting_surface": {"r²SCAN+rVV10": -3.21, "RPBE": -1.66, "rev-vdW-DF2": -1.99}, "methods_on_its_sign": "they agree", "mean_from_1_to_2_in_the_cell": {"r²SCAN+rVV10": -3.57, "RPBE": -1.62, "rev-vdW-DF2": -1.82}}, {"reaction": "N(surface) + 3/2 F₂(g) → 3 F(surface) + 1/2 N₂(g)", "mean_from_the_starting_surface": {"r²SCAN+rVV10": -10.66, "RPBE": -8.96, "rev-vdW-DF2": -9.28}, "methods_on_its_sign": "they agree"}], "taking_off_an_atom": {"about": "The energy to take one atom of the surface into the gas, alone or with ligands from within 5 Å. PET-MAD-S ranked up to 12 unlike atoms that have enough within that reach, mostly with only their own and the nearest others, and DFT relaxed what the easiest of those left behind. That had no further search, so each value is an upper bound on its reaction's energy in this cell. A lone atom was taken from a modified site. Bonds and moves are net changes, since a like atom can drop into the hole. Only these products were tried.", "from_this_surface": [{"leaves_as": "V(g)", "its_unpaired_electrons_in_r²SCAN+rVV10": 5, "energy_eV": {"r²SCAN+rVV10": 6.07, "RPBE": 5.2, "rev-vdW-DF2": 6.14}, "methods_on_the_sign": "they agree", "bonds_cut": {"V–N": 3, "V–F": 2}, "atoms_tried": 8, "largest_move_of_the_rest_Å": 0.23, "doubts": ["Some of these results are doubtful; see the notes after them."], "notes_on_the_results": {"doubts": ["It's magnetic in r²SCAN+rVV10 (35.1 μB over all atoms) but hardly or not at all in rev-vdW-DF2, so that may be r²SCAN's known excess of magnetism.", "In r²SCAN+rVV10 the program warned of: unconfirmed state."]}}, {"leaves_as": "VF₅(g)", "its_unpaired_electrons_in_r²SCAN+rVV10": 0, "energy_eV": {"r²SCAN+rVV10": 6.17, "RPBE": 2.48, "rev-vdW-DF2": 3.92}, "methods_on_the_sign": "they agree", "bonds_cut": {"V–F": 8, "V–N": 1}, "its_ligands": "It had 4 of its 5 ligands, and took 1 from other atoms.", "atoms_tried": 8, "largest_move_of_the_rest_Å": 0.22, "doubts": ["Some of these results are doubtful; see the notes after them."], "notes_on_the_results": {"doubts": ["It's magnetic in r²SCAN+rVV10 (33.7 μB over all atoms) but hardly or not at all in rev-vdW-DF2, so that may be r²SCAN's known excess of magnetism.", "In r²SCAN+rVV10 the program warned of: unconfirmed state.", "In RPBE the program warned of: unconfirmed state.", "In rev-vdW-DF2 the program warned of: unconfirmed state."]}}, {"leaves_as": "NF₃(g)", "its_unpaired_electrons_in_r²SCAN+rVV10": 0, "energy_eV": {"r²SCAN+rVV10": 15.72, "RPBE": 12.12, "rev-vdW-DF2": 13.45}, "methods_on_the_sign": "they agree", "bonds_cut": {"V–N": 4, "V–F": 8}, "its_ligands": "It had none of its 3 ligands, and took 3 from other atoms.", "atoms_tried": 6, "largest_move_of_the_rest_Å": 0.38, "doubts": ["Some of these results are doubtful; see the notes after them."], "notes_on_the_results": {"doubts": ["It's magnetic in r²SCAN+rVV10 (36.7 μB over all atoms) but hardly or not at all in rev-vdW-DF2, so that may be r²SCAN's known excess of magnetism.", "In r²SCAN+rVV10 the program warned of: unconfirmed state.", "In RPBE the program warned of: unconfirmed state."]}}], "from_the_starting_surface": [{"leaves_as": "V(g)", "its_unpaired_electrons_in_r²SCAN+rVV10": 5, "energy_eV": {"r²SCAN+rVV10": 7.63, "RPBE": 6.79, "rev-vdW-DF2": 8.02}, "methods_on_the_sign": "they agree", "bonds_cut": {"V–N": 5}, "atoms_tried": 1, "largest_move_of_the_rest_Å": 0.19, "doubts": ["Some of these results are doubtful; see the notes after them."], "with_the_rest_in_its_lowest_known_form": {"about": "Another calculation reached a lower structure of the remaining atoms, by taking VBr₄ off the surface with added Br (4 in the cell). Getting there from this one may take several hops, which weren't calculated, or only another order of the spins.", "energy_eV": {"r²SCAN+rVV10": 7.47, "RPBE": 6.84, "rev-vdW-DF2": 8.05}, "doubts": ["Some of these results are doubtful; see the notes after them."], "notes_on_the_results": {"doubts": ["It's magnetic in r²SCAN+rVV10 (34.9 μB over all atoms) but hardly or not at all in rev-vdW-DF2, so that may be r²SCAN's known excess of magnetism.", "In r²SCAN+rVV10 the program warned of: unconfirmed state.", "In RPBE the program warned of: unconfirmed state.", "In rev-vdW-DF2 the program warned of: unconfirmed state."]}}, "notes_on_the_results": {"doubts": ["It's magnetic in r²SCAN+rVV10 (34.2 μB over all atoms) but hardly or not at all in rev-vdW-DF2, so that may be r²SCAN's known excess of magnetism.", "In r²SCAN+rVV10 the program warned of: unconfirmed state.", "In RPBE the program warned of: unconfirmed state.", "In rev-vdW-DF2 the program warned of: unconfirmed state."]}}]}, "the_modified_layer": {"about": "All in r²SCAN+rVV10, as means over each group. For the surface's own atoms, two numbers are the values before and after the modification. Bonds are judged by distance. A back bond joins two of the starting surface's atoms, other than H and terminal groups, and counts as broken once it's 25% longer or another atom has gone into it. ICOHP (more negative for a stronger covalent bond, and not a bond energy) and the bond order ICOBI come from our DFT code's own, still provisional projection, and compare only between bonds of the same elements. Bader's charges are left out where their basins are in doubt. Löwdin's depend on the projection, and show only trends.", "added_atoms": [{"atoms": "4 F, bonded to 2 V", "height_over_those_Å": 0.97, "Bader_charge_e": -0.73, "Löwdin_charge_e": -0.52, "F–V": {"length_Å": 1.981, "range_Å": [1.91, 2.06], "ICOHP_eV": -2.97, "ICOBI": 0.36}}, {"atoms": "2 F, bonded to 4 V", "height_over_those_Å": 0.61, "Bader_charge_e": -0.81, "Löwdin_charge_e": -0.55, "F–V": {"length_Å": 2.214, "range_Å": [2.16, 2.32], "ICOHP_eV": -1.54, "ICOBI": 0.16}}], "lowest_and_highest_added_atom_over_the_starting_top_Å": [-0.12, 1.96], "mean_distance_to_the_nearest_like_added_atom_Å": {"F": 2.73}, "the_surface's_atoms": [{"atoms": "6 V, bonded to 1 F of the added atoms", "rise_Å": -0.03, "Bader_charge_e": [1.68, 1.69], "change_of_Löwdin_charge_e": 0.03, "size_of_the_Hirshfeld_moment_μB": [1.03, 1.04], "back_bonds_an_atom": {"before": 5.3, "kept": 4.7, "lost_in_the_exchange": 0.7}, "kept_back_bonds": {"to": "N", "length_Å": [2.044, 2.033], "ICOHP_eV": [-3.37, -3.51], "ICOBI": [0.514, 0.533]}}, {"atoms": "3 V, bonded to 2 F of the added atoms", "rise_Å": 0.07, "Bader_charge_e": [1.7, 1.74], "change_of_Löwdin_charge_e": 0.04, "size_of_the_Hirshfeld_moment_μB": [1.0, 0.86], "back_bonds_an_atom": {"before": 5.0, "kept": 3.7, "lost_in_the_exchange": 1.3}, "kept_back_bonds": {"to": "N", "length_Å": [2.026, 1.967], "ICOHP_eV": [-3.56, -4.17], "ICOBI": [0.575, 0.673]}}, {"atoms": "1 lifted V, bonded to 4 F of the added atoms", "rise_Å": 2.2, "Bader_charge_e": [1.71, 1.91], "change_of_Löwdin_charge_e": 0.4, "size_of_the_Hirshfeld_moment_μB": [0.84, 1.94], "back_bonds_an_atom": {"before": 5.0, "kept": 0.0, "broken": 3.0, "lost_in_the_exchange": 2.0, "new": {"N": 1.0}}}], "broken_back_bonds_in_the_cell": 3, "the_cell's_net_and_summed_absolute_moments_μB": {"before": [5.45, 36.8], "after": [3.56, 37.6], "note": "19.4 of that last sum lies on the held atoms at the slab's back, and not in the modified layer."}}, "levels_eV": {"work_function_before_and_after": {"r²SCAN+rVV10": [3.64, 4.15], "RPBE": [3.5, 3.92], "rev-vdW-DF2": [4.04, 4.35]}, "its_change": {"r²SCAN+rVV10": 0.5, "RPBE": 0.42, "rev-vdW-DF2": 0.31}}, "other_structures": {"others_that_r²SCAN+rVV10_relaxed_to_within_0.01_to_0.2_eV_a_cell": 0, "some_with_other_sites_or_bonds (which needn't be the next lowest)": [{"r²SCAN+rVV10_energy_above_this_one_eV_a_cell": 0.75, "added_atoms": "2 F bonded to 1 V; 2 F bonded to 2 V; 2 F bonded to 4 V. Broken bonds of the surface's own: 1."}, {"r²SCAN+rVV10_energy_above_this_one_eV_a_cell": 0.93, "added_atoms": "4 F bonded to 1 V; 2 F bonded to 5 V. Broken bonds of the surface's own: 0."}]}, "structure": {"about": "Relaxed in r²SCAN+rVV10, in Cartesian Å, and without its 32 deepest atoms.", "cell": [[8.183, 0.0, 0.0], [0.0, 8.183, 0.0], [0.0, 0.0, 26.0]], "added": ["F 4.30 4.09 10.31", "F 6.23 2.21 10.29", "F 8.13 4.19 10.23", "F 6.21 6.05 10.22", "F 2.07 8.17 8.27", "F 0.05 6.14 8.22"], "others": ["V 6.21 4.12 10.33", "N 6.18 4.13 8.34", "N 4.06 6.19 8.34", "N 6.14 0.00 8.33", "N 2.05 4.11 8.32", "N 4.01 1.97 8.31", "N 0.05 2.05 8.27", "V 6.26 1.88 8.26", "V 4.11 3.97 8.26", "V 5.92 6.34 8.24", "V 0.05 3.93 8.21", "V 2.21 5.97 8.18", "V 1.96 2.23 8.08", "V 4.21 0.05 8.07", "N 6.15 6.15 6.27", "V 6.21 0.00 6.26", "V 6.14 4.09 6.24", "N 2.03 6.15 6.24", "V 8.15 1.98 6.22", "V 4.12 2.07 6.21", "N 0.00 4.10 6.21", "N 4.07 0.00 6.20", "N 2.03 2.04 6.20", "V 2.04 4.11 6.20", "V 4.09 6.11 6.18", "N 6.14 2.03 6.18", "N 4.09 4.09 6.15", "N 8.17 8.18 6.14", "V 8.17 6.21 6.06", "V 1.94 8.17 6.05"]}, "notes_on_the_results": {"doubts": ["It's magnetic in r²SCAN+rVV10 (37.6 μB over all atoms) but hardly or not at all in rev-vdW-DF2, so that may be r²SCAN's known excess of magnetism.", "In r²SCAN+rVV10 the program warned of: unconfirmed state.", "In RPBE the program warned of: unconfirmed state.", "Of the starting surface: It's magnetic in r²SCAN+rVV10 (36.8 μB over all atoms) but hardly or not at all in rev-vdW-DF2, so that may be r²SCAN's known excess of magnetism.", "Of the starting surface: In r²SCAN+rVV10 the program warned of: unconfirmed state.", "Of the starting surface: In RPBE the program warned of: unconfirmed state.", "Of the starting surface: In rev-vdW-DF2 the program warned of: unconfirmed state."]}, "run_times": ["r²SCAN+rVV10 relaxation of the starting surface in our DFT code, with other functionals' single points (64 atoms): 5,488 s on 16 vCPUs (AMD EPYC).", "r²SCAN+rVV10 relaxations of a gas in our DFT code, with other functionals' single points, 7 runs (1 to 6 atoms): 56 to 1,851 s each on 8 vCPUs (AMD EPYC, AMD EPYC 9755).", "relaxations with the treatment undone, on the learned potential PET-MAD-S (1.6): 119 s on 32 vCPUs (Intel Xeon 6975P-C).", "r²SCAN+rVV10 relaxations of the surfaces that products leave behind, in our DFT code, with other functionals' single points, 2 runs (63 to 64 atoms): 2,286 to 16,036 s each on 32 vCPUs (AMD EPYC, Intel Xeon 6975P-C).", "basin hopping on the learned potentials PET-MAD-XS and PET-MAD-S (1.6), 2 runs (68 atoms): 705 to 781 s each on 16 vCPUs (AMD EPYC, Intel Xeon).", "random changes to structures, with no calculation: 10 s on 4 vCPUs (AMD EPYC).", "relaxations with a learned potential, and not DFT, 3 runs (68 atoms): 1 to 33 s each on one shared H100.", "r²SCAN+rVV10 relaxations of a coverage's candidates in our DFT code, with other functionals' single points (68 atoms): 10,030 s on 32 vCPUs (AMD EPYC)."]}